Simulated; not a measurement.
{"film": "amorphous Sn–Zn oxide (Sn:Zn = 1:1)", "defect": "a proton", "series": "Protons in whole cells of amorphous oxides, from film to film", "method": "Plane-wave PAW DFT in our DFT code, at the one k-point (¼, ¼, ¼) and at the film's own fixed lattice. r²SCAN found the structures, with the middle of a smooth cutoff at 330 eV in the searches and then at 540 eV. HSE06, DD-PBE0 and HISS are single points at those structures, at 510 eV. DD-PBE0 has 1/ε∞ = 0.263 of exact exchange, by the film's calculated ε∞, and HISS is a double range-separated hybrid. An even number of electrons was relaxed without spin, and then tested for a lower magnetic state in r²SCAN, but not in the hybrids. \"HSE06, relaxed\" has each structure converged again in HSE06. The search alone was at the k-point (½, ½, ½). A site is named by the metals about its O in the perfect film. The proton was relaxed from three starts on every O, and from more on the lower ones, with no anneal of the film. The hydride was relaxed in holes throughout the cell, and again about the lowest. A minimum or a hop wasn't kept if its atoms that move over 0.5 Å are 20 or more, and form a chain across the cell, and so join their own images. A glass can relax for good when it's disturbed. So at low or limiting minima the defect was undone and the film relaxed, and any gain of over 0.05 eV was added back there, and at each minimum that is nearer to that film than to the first. That test can miss a gain, so a low site may still owe some of its depth to one. It can also find a gain that a form hadn't taken, which puts that form too high. At −1, H was also searched throughout the cell as a hydroxyl beside two electrons that metals trap, mostly by drawing two metals together as the O between them made way, or by making room for a lone pair on any Sn, Sb or Ge. That search was at (¼, ¼, ¼), and passed over any form whose undoing left the glass itself lower. Each such form has its own correction for images. It had no hops, so how fast it arises is unknown. Hops between those minima were then tried in rounds, the likeliest to carry the flow first, by nudged elastic bands or from guessed saddles, and each saddle was converged and relaxed down both sides. It gets the lesser of their gains, and lies no lower than either. A converged elastic band also joins its own ends, at its top, and a low one that failed to was run longer, with twice the images. A band can step over a narrow saddle or a gain, or pass through a minimum or a hop that spans the cell, and so may join its ends too low. The search paired only minima whose O lie within 3.5 Å in the perfect film, and tried at most two hops between two O. But the film can shift two O together, so a last stage also allowed pairs whose O lie further apart, and any hop that was guessed to be low. It tried those that were likely to lower the way across, in up to six rounds. The long-range barrier is the top of the lowest way that was found from a site to its own periodic image, over the cell's lowest site, without the zero-point energy. The diffusivity D is that of one defect in equilibrium on the whole periodic network, as the mean of three axes. The search aims at the lowest way in any direction, so D is often that of one channel, which repeats from cell to cell. Rates are from harmonic transition-state theory with quantum modes and no thermal expansion, times Skodje and Truhlar's tunnelling factor for a parabolic barrier. A prefactor is one saddle's rate divided by exp(−barrier/kT), so it includes the zero-point energy, which the barrier leaves out. Every method's rate has r²SCAN's prefactor, in which any other mode within 15 cm⁻¹ of zero counts as 15. The modes are the whole cell's, at the search's settings. A site's share of the time includes its vibrations' free energy, and a rate from the lowest site counts only for that site's share. Only the sites and saddles that matter most were converged at 540 eV, and have their own hybrids and modes. The rest keep the search's energies, moved as those moved on average, though a hybrid can reorder them by a few tenths of an eV. A step's free energy is never taken as lower than that of either end. Where unconverged minima more than halved D in that way, the weightiest were converged too. A missed hop would make D too low, and a missed deeper site too high. A real film also has rarer and deeper sites than one cell, and other defects that trap, so fewer defects should move more slowly there. A formation energy has the Fermi level at the same method's conduction edge, with the atoms at rest, counts O from ½O₂ and H from ½H₂, and has Kumagai and Oba's correction for a charge's images, as the mean over the cell's converged structures at that charge. The level is the Fermi level at which the lowest forms that were found at the two charges tie, wherever they lie in the cell. It's counted from that edge, so one in the gap is negative. D at the edge is for the Fermi level at the conduction edge, if the proton freely becomes the cell's lowest hydride or, where that was searched, its lowest hydroxyl beside two trapped electrons, which are assumed not to move. It counts H's own three modes in each. A hydride can in fact hop, which may raise it by several decades where the (+1/−1) level is in the gap, while a lower form at −1 would lower it. A metal counts as bonded to O and to H within 2.6 and 2.35 Å for Sn and 2.5 and 2.25 Å for Zn. A bond to O is broken or made if it passes that by 0.15 Å on both sides.", "film's_making": "The film is modelled by 6 cubic and periodic cells of 155 atoms, with no surface and no hydrogen of their own. They're fully oxidised (Sn at +4, Zn at +2), so no cation dopes them, and they have no carriers. A learned potential cooled each from a melt, at 30 K/ps from 1,900 to 700 K, at no pressure. Its cations began mixed at random, and cells so small can't show whether they would separate. r²SCAN relaxed the cells to zero pressure, though a cube keeps a shear stress, mostly of 1 to 2 GPa, and aged them: it put a vacancy (neutral, and +2) or a proton at each O, or a hydride beside each metal atom, relaxed, undid that and relaxed again, and kept forms that were over 0.04 eV lower with no O–O or metal–metal bond. A wider search can still find lower ones. A sputtered or ALD film isn't made so, and its structure may differ.", "known_errors": "The following tests are of the same methods in amorphous In–Ga–Zn oxides, and not in this film. In six cells of different compositions, r²SCAN's search went on with more starts at every O and about 70% more hops, but within its limits on which minima it pairs. That moved the barrier by at most 0.04 eV (3%), and D at 300 °C by at most 0.4 of a decade. An anneal by a learned potential, of 32 ps at up to 900 K, then led to a deeper site in two, by 0.12 and 0.18 eV (9 and 15% of the barrier, and about a decade in D), or in all six, by up to 0.5, if changes that span the cell count. In 14 cells the lowest site and the two weightiest saddles were converged again in a cell eight times as large, in r²SCAN at the lower cutoff and with no new search. The heights of 27 saddles moved by 0.12 eV (root mean square; 9% of the mean barrier), and by up to 0.3, while 1 didn't converge. None of those cells was of lowered density. Some of a site's depth in a hybrid may be a gain of the film's that r²SCAN lacks. The remaining tests were of single hops in such films. At the full cutoff and with opposite finite differences, 12 hops' r²SCAN prefactors moved by 0.08 of a decade (root mean square; 20%), but the harmonic approximation itself wasn't tested. At the same structures, 31 r²SCAN barriers differed in VASP by 0.05 eV (root mean square; 6%). Against the RPA at the same structures, 36 barriers of defects with H were on average 12% lower in r²SCAN, and 7 to 8% in HSE06 and DD-PBE0, while HISS's scattered by 12%. For 24 of bare vacancies, the root mean square difference was 5% in HSE06 and DD-PBE0, 10% in r²SCAN and 14% in HISS.", "lab_check": "Nothing that this method gives for defects in this film has been checked against measurements. Against six measured amorphous oxides with Sn or Mg, HSE06's gaps were on average 31% too narrow, and HISS's and DD-PBE0's 12 and 15% off (root mean squares). What follows is of the same method in oxides of In, Ga and Zn alone. For H⁺ in crystalline In₂O₃, HSE06's diffusivity at 450 °C was 6 times the measured one, within our bar of 30 times, but its activation energy was 44% (0.21 eV) too high, which misses our bar of 25%. In amorphous InGaZnO₄, HSE06's diffusivity (a geometric mean of eight cells) was off from four measured ones by a factor of 12 (from the logarithms' root mean square), within the bar of 30, being about 12 times too low at 100 °C and 19 times too high at 400. Its activation energy was 54% (0.44 eV) over the slope through those four, which misses the bar of 25%, and the other methods' were 46 to 68% over. The search was widened after the first comparison, in which HSE06 had a factor of 14 and 61%. The four are from one study, by way of a later paper's figure, of films rich in H whose ratio we took to be 1:1:1, and don't lie on one line: deuterium's slope up to 200 °C is 0.89 eV, and H's from 300 °C is 1.29. In crystalline ZnO, where we set no bar as measured slopes disagree, HSE06's diffusivity at 300 °C was about 85 times two measured ones, which traps may lower. Models of films' anneals and transistors' drift that were built on like calculations have missed their tests against measurements.", "cell": {"name": "cell 5", "atoms": "Sn31 Zn31 O93", "side_Å": 12.52, "film's_density_g/cm³": 6.2, "defects_per_cm³": "5e+20"}, "search": "420 relaxations and 371 tried hops (11 of them in the last stage) gave 325 minima and 304 saddles that were kept. Of those, 7 sites and 18 tops were converged at 540 eV and kept, which in r²SCAN at 300 °C have 98% of the defect's time and 91% of the resistance. The main ones are given.", "lowest_sites": [{"site": "O 98 (SnZn2)", "hydrogen": [{"nearest_O_Å": 1.002, "next_O_Å": 1.66, "between_those_O_Å": 2.66, "nearest_O's_metals": "Zn at 2.01 Å (4 O), Sn at 2.01 Å (5 O)", "Bader_charge_e": 0.63}], "film's_change": {"furthest_move": "Zn by 0.74 Å", "move_over_0.5_Å": "2 Zn", "bonds_broken": "2 Zn–O", "bonds_made": "2 Zn–O"}, "over_the_lowest_eV": {"r²SCAN": 0.0, "HSE06": 0.02, "DD-PBE0": 0.02, "HISS": 0.09, "HSE06, relaxed": 0.01}, "share_of_the_defect's_time_in_r²SCAN": {"100 °C": "50%", "400 °C": "41%"}}, {"site": "O 131 (SnZn2)", "hydrogen": [{"nearest_O_Å": 0.984, "next_O_Å": 1.75, "between_those_O_Å": 2.67, "nearest_O's_metals": "Zn at 1.94 Å (4 O), Sn at 2.11 Å (6 O)", "Bader_charge_e": 0.62}], "film's_change": {"furthest_move": "Zn by 0.64 Å", "move_over_0.5_Å": "1 Zn and 1 O", "bonds_broken": "1 Zn–O", "bonds_made": "1 Zn–O"}, "over_the_lowest_eV": {"r²SCAN": 0.01, "HSE06": 0.0, "DD-PBE0": 0.0, "HISS": 0.0, "HSE06, relaxed": 0.0}, "share_of_the_defect's_time_in_r²SCAN": {"100 °C": "2%", "400 °C": "3%"}}, {"site": "O 98 (SnZn2)", "hydrogen": [{"nearest_O_Å": 1.006, "next_O_Å": 1.64, "between_those_O_Å": 2.65, "nearest_O's_metals": "Sn at 2.00 Å (6 O), Zn at 2.00 Å (4 O)", "Bader_charge_e": 0.63}], "film's_change": {"furthest_move": "Zn by 0.64 Å", "move_over_0.5_Å": "1 Zn", "bonds_broken": "1 Zn–O", "bonds_made": "1 Zn–O"}, "over_the_lowest_eV": {"r²SCAN": 0.01, "HSE06": 0.03, "DD-PBE0": 0.04, "HISS": 0.12, "HSE06, relaxed": 0.03}, "share_of_the_defect's_time_in_r²SCAN": {"100 °C": "44%", "400 °C": "44%"}}], "lowest_way_across_in_r²SCAN": {"steps": 16, "sites": "O 82 (Sn3), O 85 (Sn3), O 154 (Sn2Zn), O 109 (SnZn3), O 83 (Sn2Zn), O 136 (SnZn2), O 83 (Sn2Zn), O 133 (Sn2), O 98 (SnZn2), O 82 (Sn3)"}, "limiting_steps": [{"step": "the proton moves to another O", "top": "a saddle", "sites": ["Zn3", "Sn2Zn"], "H_moves_Å": 2.31, "film's_change": {"furthest_move": "Zn by 0.60 Å", "move_over_0.5_Å": "1 Zn", "bonds_made": "1 Zn–O"}, "hydrogen": [{"nearest_O_Å": 1.188, "next_O_Å": 1.32, "between_those_O_Å": 2.44, "nearest_O's_metals": "Zn at 2.09 Å (5 O), Sn at 2.14 Å (6 O), Sn at 2.22 Å (6 O)", "Bader_charge_e": 0.6}], "atoms_within_3.5_Å_of_the_moving_H_xyz": "H 0.00 0.00 0.00; O 0.78 0.78 0.45; O -1.16 -0.63 0.00; Zn -0.66 0.23 1.87; Zn -2.27 0.81 -0.87; Zn 0.33 0.62 -2.50; O -1.63 1.80 1.03; O 1.36 -2.55 -0.84; Sn 0.13 2.78 1.14; Zn -1.86 -2.43 0.21; O 2.03 1.51 -1.76; O -0.50 -1.15 -2.84; Sn 2.84 1.28 0.17; O -1.20 1.91 -2.22; O -0.78 -1.05 3.23", "imaginary_wavenumber_cm⁻¹": 1158, "over_the_lowest_site_eV": {"r²SCAN": 1.36, "HSE06": 1.46, "DD-PBE0": 1.49, "HISS": 1.69, "HSE06, relaxed": 1.46}, "prefactor_from_r²SCAN's_lowest_site_THz": {"100 °C": 1800.0, "200 °C": 550.0, "300 °C": 290.0, "400 °C": 190.0}, "share_of_the_network's_resistance_in_r²SCAN": {"100 °C": "48%", "400 °C": "31%"}}, {"step": "the proton turns on its O", "top": "a saddle", "sites": ["Sn3"], "H_moves_Å": 1.53, "film's_change": {"furthest_move": "O by 0.35 Å"}, "hydrogen": [{"nearest_O_Å": 0.971, "next_O_Å": 2.04, "between_those_O_Å": 2.9, "nearest_O's_metals": "Sn at 2.10 Å (6 O), Sn at 2.16 Å (6 O)", "Bader_charge_e": 0.58}], "atoms_within_3.5_Å_of_the_moving_H_xyz": "H 0.00 0.00 0.00; O 0.38 -0.77 -0.46; O -0.85 1.85 -0.19; O 1.39 1.53 0.81; O -0.24 -0.46 2.18; Sn 2.38 -0.01 -0.14; Sn -1.37 -1.34 -1.47; Sn -0.41 1.45 1.97; O -2.73 -0.14 -0.59; Zn -1.00 -2.18 1.71; O -0.85 0.11 -2.83; O 2.02 1.24 -1.80; Sn 0.70 2.82 -1.12; O 2.71 -1.07 1.46; O -1.71 -2.88 -0.07; Sn -2.65 1.80 -1.16", "imaginary_wavenumber_cm⁻¹": 415, "over_the_lowest_site_eV": {"r²SCAN": 1.15, "HSE06": 1.16, "DD-PBE0": 1.17, "HISS": 1.21, "HSE06, relaxed": 1.16}, "prefactor_from_r²SCAN's_lowest_site_THz": {"100 °C": 3.9, "200 °C": 4.6, "300 °C": 5.2, "400 °C": 5.6}, "share_of_the_network's_resistance_in_r²SCAN": {"100 °C": "28%", "400 °C": "17%"}, "sets_the_barrier_in": ["r²SCAN"]}, {"step": "the film rearranges about the defect", "top": "a shallow minimum, from which the path falls with no saddle", "sites": ["Sn3"], "H_moves_Å": 0.13, "film's_change": {"furthest_move": "Sn by 0.38 Å", "bonds_made": "1 Sn–O"}, "hydrogen": [{"nearest_O_Å": 0.992, "next_O_Å": 1.72, "between_those_O_Å": 2.71, "nearest_O's_metals": "Sn at 2.09 Å (6 O), Sn at 2.15 Å (6 O)", "Bader_charge_e": 0.6}], "atoms_within_3.5_Å_of_the_moving_H_xyz": "H 0.00 0.00 0.00; O 0.38 -0.91 -0.14; O -0.77 1.53 0.10; O 1.44 1.27 1.18; Sn -1.33 -1.62 -1.11; Sn 2.40 -0.29 0.22; Sn -0.31 1.12 2.34; O -0.82 -0.18 -2.49; O 2.06 0.98 -1.45; O -0.11 -0.79 2.60; O -2.70 -0.42 -0.25; Sn 0.76 2.57 -0.80; Sn -2.60 1.51 -0.83; Zn -0.94 -2.44 2.07; Sn 1.04 0.49 -3.23", "over_the_lowest_site_eV": {"r²SCAN": 1.1, "HSE06": 1.11, "DD-PBE0": 1.12, "HISS": 1.16, "HSE06, relaxed": 1.07}, "share_of_the_network's_resistance_in_r²SCAN": {"100 °C": "12%", "400 °C": "11%"}}, {"step": "the proton moves to another O, with its O–H bond whole at the top", "top": "a saddle", "sites": ["Sn2Zn", "SnZn2"], "H_moves_Å": 2.65, "film's_change": {"furthest_move": "Zn by 0.41 Å"}, "hydrogen": [{"nearest_O_Å": 0.985, "next_O_Å": 1.85, "between_those_O_Å": 2.6, "nearest_O's_metals": "Sn at 2.11 Å (6 O), Sn at 2.15 Å (6 O), Zn at 2.23 Å (5 O)", "Bader_charge_e": 0.62}], "atoms_within_3.5_Å_of_the_moving_H_xyz": "H 0.00 0.00 0.00; O 0.63 -0.70 -0.28; O 0.23 1.82 0.23; Zn 0.45 1.04 -1.67; O -2.03 -0.59 -1.24; Sn 0.79 -1.75 1.54; O -0.07 -0.25 2.48; Zn -1.93 -0.50 1.97; O -1.40 -2.24 0.98; Sn 1.40 -2.17 -1.66; Zn 2.15 2.25 0.33; O 2.29 1.63 -1.58; O -2.25 1.54 1.83; O -0.92 1.60 -2.73; Sn -0.62 2.74 1.73; O 2.70 -0.97 1.69; O 1.21 -0.70 -3.06; Sn -2.05 -2.52 -1.00; O 1.80 -2.99 0.25", "imaginary_wavenumber_cm⁻¹": 567, "over_the_lowest_site_eV": {"r²SCAN": 1.15, "HSE06": 1.23, "DD-PBE0": 1.24, "HISS": 1.35, "HSE06, relaxed": 1.23}, "prefactor_from_r²SCAN's_lowest_site_THz": {"100 °C": 59.0, "200 °C": 51.0, "300 °C": 48.0, "400 °C": 47.0}, "share_of_the_network's_resistance_in_r²SCAN": {"100 °C": "1%", "400 °C": "2%"}, "sets_the_barrier_in": ["HISS"]}, {"step": "the proton turns on its O", "top": "a saddle", "sites": ["Sn2Zn"], "H_moves_Å": 2.11, "film's_change": {"furthest_move": "O by 0.78 Å", "move_over_0.5_Å": "1 O", "bonds_broken": "1 Sn–O and 1 Zn–O", "bonds_made": "2 Sn–O"}, "hydrogen": [{"nearest_O_Å": 0.969, "next_O_Å": 1.96, "between_those_O_Å": 2.63, "nearest_O's_metals": "Zn at 2.06 Å (4 O), Sn at 2.08 Å (6 O)", "Bader_charge_e": 0.56}], "atoms_within_3.5_Å_of_the_moving_H_xyz": "H 0.00 0.00 0.00; O -0.13 0.22 -0.93; O -1.42 -0.73 1.15; O 1.72 1.16 0.79; Sn -2.14 0.48 -0.47; Sn 2.16 -0.73 0.35; O 1.08 -2.40 0.14; Zn -0.39 -1.28 -2.32; O -1.97 1.71 1.32; O -2.30 -1.15 -1.71; O 2.64 -0.68 -1.64; Sn -1.38 0.46 2.84; O 1.87 -0.73 2.72; Zn 1.98 2.73 -0.44; O -2.08 1.91 -1.94; Zn -0.21 1.95 -2.83; Zn -1.92 -2.57 1.38", "imaginary_wavenumber_cm⁻¹": 477, "over_the_lowest_site_eV": {"r²SCAN": 1.3, "HSE06": 1.25, "DD-PBE0": 1.26, "HISS": 1.32, "HSE06, relaxed": 1.26}, "prefactor_from_r²SCAN's_lowest_site_THz": {"100 °C": 6.6, "200 °C": 7.5, "300 °C": 8.3, "400 °C": 9.0}, "share_of_the_network's_resistance_in_r²SCAN": {"100 °C": "1%", "400 °C": "2%"}, "sets_the_barrier_in": ["DD-PBE0"]}, {"step": "the proton moves to another O", "top": "a saddle", "sites": ["SnZn3", "Sn2Zn"], "H_moves_Å": 1.36, "film's_change": {"furthest_move": "Zn by 0.91 Å", "move_over_0.5_Å": "3 Zn and 1 O", "bonds_broken": "2 Zn–O", "bonds_made": "2 Zn–O"}, "hydrogen": [{"nearest_O_Å": 1.185, "next_O_Å": 1.35, "between_those_O_Å": 2.53, "nearest_O's_metals": "Sn at 2.13 Å (5 O), Sn at 2.17 Å (5 O), Zn at 2.25 Å (5 O)", "Bader_charge_e": 0.62}], "atoms_within_3.5_Å_of_the_moving_H_xyz": "H 0.00 0.00 0.00; O 1.00 0.33 0.55; O -1.22 -0.25 -0.51; O 0.23 1.74 -1.66; Zn 0.29 2.44 0.22; Zn -2.04 -0.71 1.24; O -0.95 0.20 2.60; Zn -1.11 -1.71 -1.92; Sn -1.77 1.51 -1.65; Sn 1.05 0.36 2.72; Sn 2.96 0.04 -0.24; O 0.84 -1.45 -2.48; O -1.72 2.58 0.05; Sn 0.81 0.47 -3.17; O -1.27 0.07 -3.24; O 2.62 0.56 -2.24", "imaginary_wavenumber_cm⁻¹": 989, "over_the_lowest_site_eV": {"r²SCAN": 1.09, "HSE06": 1.24, "DD-PBE0": 1.27, "HISS": 1.5, "HSE06, relaxed": 1.24}, "prefactor_from_r²SCAN's_lowest_site_THz": {"100 °C": 680.0, "200 °C": 240.0, "300 °C": 130.0, "400 °C": 86.0}, "share_of_the_network's_resistance_in_r²SCAN": {"100 °C": "0%", "400 °C": "1%"}, "sets_the_barrier_in": ["HSE06", "HSE06, relaxed"]}], "long-range_barrier_eV": {"r²SCAN": 1.15, "HSE06": 1.24, "DD-PBE0": 1.26, "HISS": 1.35, "HSE06, relaxed": 1.24}, "its_range_across_methods": {"eV": 0.21, "percent_of_their_mean": 16}, "that_barrier_plus_the_lowest_site's_formation_energy_eV": {"r²SCAN": -0.15, "HSE06": 0.1, "DD-PBE0": 0.47, "HISS": 0.54, "HSE06, relaxed": 0.16}, "level_(+1/−1)_between_the_lowest_forms,_with_H⁻_alone_at_−1,_from_the_conduction_edge_eV": {"r²SCAN": 1.11, "HSE06": 0.96, "DD-PBE0": 0.61, "HISS": 0.65, "HSE06, relaxed": 0.91}, "that_level_with_the_lower_of_H⁻_and_a_hydroxyl_beside_two_trapped_electrons_eV": {"r²SCAN": 0.8, "HSE06": 0.67, "DD-PBE0": 0.32, "HISS": 0.4, "HSE06, relaxed": 0.62}, "methods_agree_on_that_one's_sign": true, "diffusivity": {"100 °C": {"log10_of_D_in_cm²/s": {"r²SCAN": -17.4, "HSE06": -17.7, "DD-PBE0": -17.7, "HISS": -18.3, "HSE06, relaxed": -17.7}, "range_in_decades": 0.9, "log10_of_D_at_the_edge": "the same", "proton's_over_deuteron's_in_r²SCAN": 2.0}, "200 °C": {"log10_of_D_in_cm²/s": {"r²SCAN": -14.1, "HSE06": -14.3, "DD-PBE0": -14.4, "HISS": -14.7, "HSE06, relaxed": -14.4}, "range_in_decades": 0.6, "log10_of_D_at_the_edge": "the same", "proton's_over_deuteron's_in_r²SCAN": 1.8}, "300 °C": {"log10_of_D_in_cm²/s": {"r²SCAN": -11.9, "HSE06": -12.1, "DD-PBE0": -12.2, "HISS": -12.4, "HSE06, relaxed": -12.2}, "range_in_decades": 0.4, "log10_of_D_at_the_edge": "the same", "proton's_over_deuteron's_in_r²SCAN": 1.7}, "400 °C": {"log10_of_D_in_cm²/s": {"r²SCAN": -10.4, "HSE06": -10.6, "DD-PBE0": -10.6, "HISS": -10.8, "HSE06, relaxed": -10.6}, "range_in_decades": 0.4, "log10_of_D_at_the_edge": "the same", "proton's_over_deuteron's_in_r²SCAN": 1.6}}, "Arrhenius_fit_of_D": {"activation_energy_eV": {"r²SCAN": 1.16, "HSE06": 1.18, "DD-PBE0": 1.18, "HISS": 1.25, "HSE06, relaxed": 1.18}, "log10_of_D0_in_cm²/s": {"r²SCAN": -1.7, "HSE06": -1.7, "DD-PBE0": -1.8, "HISS": -1.4, "HSE06, relaxed": -1.8}}, "notes": ["The defect was undone at 43 minima of charge +1, and the film gained under 0.05 eV at each.", "At 1 of these sites and saddles the modes failed, or didn't suit a minimum or a saddle, so the others' stand in."], "run_times": ["rough r²SCAN relaxations of a search, in our DFT code, 49 runs (155 atoms): 35 to 256 s each on 4 vCPUs (AMD EPYC, Intel Xeon).", "rough r²SCAN searches for saddles, from guesses or nudged elastic bands, with their descents, in our DFT code, 367 runs (156 atoms): 86 to 3,546 s each on 4 vCPUs (AMD EPYC, Intel Xeon).", "rough r²SCAN nudged elastic bands with twice the images, and their saddles and descents, in our DFT code (156 atoms): 829 s on 8 vCPUs (AMD EPYC).", "r²SCAN relaxation and single point, in our DFT code, 9 runs (156 atoms): 170 to 622 s each on 8 vCPUs (AMD EPYC, Intel Xeon).", "single points in HSE06, DD-PBE0, HISS, with the search for lower states, in our DFT code, 25 runs (156 atoms): 35 to 63 s each on one H100.", "HSE06 relaxation and single point, in our DFT code, 9 runs (156 atoms): 22 to 32 s each on one H100.", "the whole cell's rough r²SCAN force constants, by finite differences, in our DFT code, 23 runs (156 atoms): 109 to 165 s each on one H100.", "r²SCAN saddle search and single point, in our DFT code, 16 runs (156 atoms): 170 to 713 s each on 8 vCPUs (AMD EPYC, Intel Xeon).", "HSE06 saddle search and single point, in our DFT code, 16 runs (156 atoms): 26 to 42 s each on one H100.", "the molecule H₂ in each method, in our DFT code (2 atoms): 148 s on 8 vCPUs (AMD EPYC)."]}